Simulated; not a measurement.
{"formula": "PaZrN3", "space_group": "C2/m", "property": "electric field gradients and quadrupole couplings", "method": {"name": "r²SCAN", "program": "dft", "known_error": "In our tests on 74 crystals, 83 quadrupole couplings of various elements lay typically 10% from the measured ones, and within 25% four times in five, though small ones can be far off."}, "notes": ["The gradients are for atoms at rest. Vzz is the tensor's principal value of largest size. A coupling is the size of eQVzz/h, for the isotope's tabulated quadrupole moment Q (Stone, IAEA, INDC(NDS)-0833, 2021). A site's number counts its element's sites in the structure's order. The gradients are calculated with harder PAW data than usual, which can change the gradients at elements other than Pa by about a tenth.", "Spin–orbit coupling is left out, which can move the gradients at and beside Pa. In our tests it moved some heavy elements' by next to nothing, and Bi's in Bi₂Se₃ by over half.", "The remaining notes are on the crystal's structure and ground state.", "Few compounds of Pa have been made, so a missing competing phase is likelier than usual.", "The gap in r²SCAN is typically 20 to 30% too narrow, by our tests."], "values": {"sites": {"Pa": {"Vzz_1e21_V_per_m2": 51.7, "asymmetry": 0.16, "Vzz_axis": "at 89° to its shortest bond (to N)"}, "Zr": {"Vzz_1e21_V_per_m2": 9.78, "asymmetry": 0.43, "isotope": "91Zr", "quadrupole_coupling_size_MHz": 41.6, "highest_NQR_line_MHz": 12.1}, "N1": {"Vzz_1e21_V_per_m2": -0.77, "asymmetry": 0.51, "isotope": "14N", "quadrupole_coupling_size_MHz": 0.379, "highest_NQR_line_MHz": 0.332}, "N2": {"Vzz_1e21_V_per_m2": -0.38, "asymmetry": 0.32, "isotope": "14N", "quadrupole_coupling_size_MHz": 0.189, "highest_NQR_line_MHz": 0.157}, "N3": {"Vzz_1e21_V_per_m2": 2.33, "asymmetry": 0.34, "isotope": "14N", "quadrupole_coupling_size_MHz": 1.15, "highest_NQR_line_MHz": 0.961}}}, "structure": {"cell": {"a": 13.002, "b": 3.622, "c": 6.313, "beta": 117.77}, "sites": [["Pa", "4i", 0.1329, 0, 0.2846], ["Zr", "4i", 0.3818, 0, 0.207], ["N", "4i", 0.0641, 0, 0.8866], ["N", "4i", 0.2649, 0, 0.7887], ["N", "4i", 0.4145, 0, 0.5745]], "relaxed_in": "r²SCAN", "starting_structure": "a calculated one from the Alexandria database"}, "ground_state": {"method": "r²SCAN", "program": "dft", "energy_above_hull_meV_per_atom": 34, "magnetic_order": "none"}, "run_times": {"this_property": ["r²SCAN single point with electric field gradients (10 atoms, 288 k-points, 800 eV cutoff): 29 s on 4 vCPUs (AMD EPYC)."]}}